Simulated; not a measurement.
{"what": "The passage of one Sn atom through monolayer 1T-TiS₂ with no defect.", "series": ["Metals through monolayer 1T-TiS₂ with no defect (the metal changes)", "Sn through openings in monolayer 1T-TiS₂ (the opening changes)", "Sn through sheets with no defect (the sheet changes)"], "method": "Plane-wave PAW DFT in our DFT code, with a smooth cutoff about 360 eV, Gaussian smearing of 0.05 eV, a dipole correction and a search for lower electronic states at each minimum and top. Structures, and every value that names no other method, are from r²SCAN+rVV10 on a shifted 2×2 k-mesh, at its own lattice constant. The values of HSE06+rVV10, rev-vdW-DF2, RPBE are single points at those structures, and not their own minima or saddles. HSE06's rVV10 has our DFT code's own fitted damping. RPBE has no dispersion. Each value under energies includes the change that r²SCAN+rVV10 gave on a shifted 4×4 k-mesh. The periodic cell is neutral, with one guest, and the sheet free-standing, with no substrate, metal film or field. Energies are static, with no zero-point or thermal terms, and with collinear spin and no spin–orbit coupling.", "search": "The learned potential PET-MAD-S 1.6 proposed the structures: it dropped the atom on up to ten spots of each face (or of one, where they're alike) and put it at 16 random places in the sheet, all within 2.3 Å of the cell's middle, and relaxed 7 ways through, of which 1 had its minima relaxed in DFT. The minima and tops given here were then relaxed in r²SCAN+rVV10, with every atom free and the cell fixed, the tops by a climbing elastic band. The atom was also dropped on any of the usual sites that those lacked in r²SCAN+rVV10 itself. The path is the lowest over all those hops, which may be joined through copies by symmetry. Hops that looked far lower than the highest weren't climbed. No path was tried on which the atom stays behind in place of one of the sheet's, so a lower route may exist.", "lab_check": "The barriers are unchecked, as we found no measured one for a metal's passage through a known opening. Against related measurements, mostly on supported sheets or bulk crystals, r²SCAN+rVV10 missed two of our marks. Taking a top under the free atom's energy plus 0.3 eV as passable, it gave 4 of 5 reported outcomes (3 of them inferred with DFT's help), but not the only one that was blocked, Au at bilayer silica. For K on graphene it gave a binding 46% (0.46 eV) stronger, and a height just over 7% lower, than those on graphite, against marks of 25% and 7%. It met our marks on 6 bond lengths in graphene's holes (1.2% off on average; 4 are EXAFS fits of N-doped carbon powders) and on adatoms' sites and magnetism (5 of 6 right, but not Co's site).", "known_errors": "The search can miss a lower path or minimum. A second one, with other random starts and twice the effort, moved 5 of 58 random cases' barriers by over 0.1 eV: one down by 0.4 eV (53%), and four up by 8 to 14%. Another learned potential led DFT to a barrier over 0.1 eV lower in 2 of 27 (by 4 to 5%), and to such a deeper minimum in 1 of 28 (by 7% of its binding). Cells about twice as large moved 10 barriers by 0.05 eV on average (1.5% of their mean, but 45% of the smallest), and their binding energies by up to 7%, though the cases that depend most on the k-mesh weren't among them. In 4 cases VASP, on the same structures, differed by up to 0.02 eV in the barrier (at most 8%) and up to 0.13 eV in the binding energy (29% of that one).", "definitions": "A minimum counts if the guest has pulled none of the sheet's atoms from its place, or else only where no other was found. A landing is the lowest such one that an atom dropped from that side relaxed into, which can lie within the sheet, or at which the proposed paths stopped at over 1.9 Å from the middle on that side, if the way from there has the same top. A barrier is the path's top over that landing, so it leaves out the energy to get away again afterwards. The binding energy is the free atom's and the empty sheet's, less that of the deepest minimum that counts, which needn't lie on the path. A height is over the sheet's middle plane, as that lies about the atom. The solid metal is β-Sn.", "empty_sheet": {"cell": "Ti16S32", "unstrained_lattice_constant_A": 3.411, "faces_are_alike": true, "widest_straight_channel_radius_to_the_nuclei_A": 1.14, "cell_moment_muB": {"r²SCAN+rVV10": 0.0, "HSE06+rVV10": 0.0, "rev-vdW-DF2": 0.0, "RPBE": 0.0}, "work_function_of_the_upper_face_eV": 5.98}, "free_atom_moment_muB": {"r²SCAN+rVV10": 2.0, "HSE06+rVV10": 2.0, "rev-vdW-DF2": 2.0, "RPBE": 2.0}, "energies": {"barrier_from_above_eV": {"r²SCAN+rVV10": 4.47, "HSE06+rVV10": 4.23, "rev-vdW-DF2": 4.25, "RPBE": 4.08}, "binding_energy_eV": {"r²SCAN+rVV10": 3.45, "HSE06+rVV10": 3.15, "rev-vdW-DF2": 3.52, "RPBE": 2.89}, "top_over_the_free_atom_eV": {"r²SCAN+rVV10": 1.02, "HSE06+rVV10": 1.08, "rev-vdW-DF2": 0.72, "RPBE": 1.19}, "deepest_minimum_over_the_solid_metal_eV": {"r²SCAN+rVV10": -0.06}, "top_over_the_solid_metal_eV": {"r²SCAN+rVV10": 4.41}}, "agreement": {"barrier_from_above": "The 4 functionals span 0.39 eV (9% of r²SCAN+rVV10's value), and agree on the sign.", "binding_energy": "The 4 functionals span 0.63 eV (18% of r²SCAN+rVV10's value), and agree on the sign.", "top_over_the_free_atom": "The 4 functionals span 0.47 eV (46% of r²SCAN+rVV10's value), and agree on the sign."}, "rates": {"about": "log₁₀ of the passages a second of an atom at the upper landing, by Arrhenius's law with an assumed, and not calculated, attempt frequency of 10¹³ per second. It leaves out getting away on the far side, and the atom's leaving by easier ways.", "at_100_C": {"r²SCAN+rVV10": -47.4, "HSE06+rVV10": -44.1, "rev-vdW-DF2": -44.4, "RPBE": -42.1, "spread_in_decades": 5.3}, "at_400_C": {"r²SCAN+rVV10": -20.5, "HSE06+rVV10": -18.7, "rev-vdW-DF2": -18.8, "RPBE": -17.5, "spread_in_decades": 2.9}}, "landing_from_above": {"height_A": 3.17, "nearest_neighbours_A": {"S": [2.58, 2.58, 2.58], "Ti": [3.28]}, "guest_hirshfeld_moment_muB": 0.01, "guest_bader_charge_e": 1.11, "largest_move_of_a_sheet_atom_A": 0.23, "cell_moment_muB": {"r²SCAN+rVV10": 0.98, "HSE06+rVV10": 1.0, "rev-vdW-DF2": 0.0, "RPBE": 0.77}, "about_the_moments": "On the finer k-mesh r²SCAN+rVV10 gives the cell 0.0 μB, so these moments, and the splitting of any levels, come partly from the coarser one.", "work_function_of_the_upper_face_eV": 5.06}, "top_of_the_path": {"height_A": -1.08, "nearest_neighbours_A": {"S": [2.42, 2.58], "Ti": [2.6, 2.65]}, "guest_hirshfeld_moment_muB": 0.0, "guest_bader_charge_e": 0.86, "sheet_bonds_opened": ["S–Ti from 2.45 to 4.80 Å", "S–Ti from 2.45 to 4.20 Å", "S–Ti from 2.39 to 3.18 Å", "S–Ti from 2.39 to 3.82 Å"], "largest_move_of_a_sheet_atom_A": 1.31, "cell_moment_muB": {"r²SCAN+rVV10": 0.0, "HSE06+rVV10": 0.0, "rev-vdW-DF2": 0.0, "RPBE": 0.0}, "work_function_of_the_upper_face_eV": 5.68, "energy_of_bending_the_sheet_alone_eV": 4.55}, "path": {"about": "From above to below, in r²SCAN+rVV10, without the finer mesh. Energies count from the landing from above, and the images' include the smearing's entropy.", "steps": [{"minimum_eV": 0.0, "height_A": 3.17, "nearest_neighbours_A": {"S": [2.58, 2.58, 2.58], "Ti": [3.28]}}, {"hop": "climbed", "top_eV": 4.44, "images_height_A": [3.17, 1.94, 3.0, 1.55, -1.08, -3.13, -2.07, -2.08, -3.17], "images_eV": [0.0, 2.77, 1.07, 3.69, 4.46, 0.39, 2.75, 2.76, 0.0], "images_cell_moment_muB": [1.0, 1.7, 1.2, 1.1, 0.0, 1.1, 1.9, 1.9, 1.0], "its_dips_relaxed": [{"minimum_eV": 0.18, "height_A": 3.06, "nearest_neighbours_A": {"S": [2.57, 2.57, 2.57]}}, {"minimum_eV": 0.0, "height_A": -3.17, "nearest_neighbours_A": {"S": [2.58, 2.58, 2.58], "Ti": [3.28]}}]}, {"minimum_eV": 0.0, "height_A": -3.17, "nearest_neighbours_A": {"S": [2.58, 2.58, 2.58], "Ti": [3.28]}}]}, "structures": {"about": "Cartesian positions in Å, from r²SCAN+rVV10, of the guest and of 24 of the sheet's atoms about its way.", "cell": [[13.645, 0.0, 0.0], [-6.822, 11.817, 0.0], [0.0, 0.0, 17.0]], "empty": ["Ti -0.84 1.50 0.00", "S 0.86 0.50 1.41", "S -0.86 -0.50 -1.41", "Ti -2.57 4.41 0.00", "S -0.86 3.44 1.41", "S -2.55 2.47 -1.41", "Ti 0.84 -1.50 0.00", "S 2.55 -2.47 1.41", "S 0.86 -3.44 -1.41", "Ti 2.54 1.45 0.00", "S 4.26 0.49 1.41", "S 2.56 -0.49 -1.41", "Ti 0.87 4.46 0.00", "S 2.56 3.45 1.41", "S 0.85 2.45 -1.41", "Ti 4.28 -1.45 0.00", "S -4.27 -2.47 1.41", "Ti -4.28 1.45 0.00", "S -2.56 0.49 1.41", "S -4.26 -0.49 -1.41", "Ti -0.87 -4.46 0.00", "Ti -2.54 -1.45 0.00", "S -0.85 -2.45 1.41", "S -2.56 -3.45 -1.41"], "landing_from_above": ["Sn 0.85 -1.48 3.05", "Ti -0.94 1.53 -0.03", "S 0.85 0.49 1.38", "S -0.89 -0.47 -1.45", "Ti -2.55 4.44 0.03", "S -0.86 3.44 1.42", "S -2.59 2.47 -1.41", "Ti 0.85 -1.48 -0.22", "S 2.56 -2.46 1.39", "S 0.86 -3.49 -1.45", "Ti 2.64 1.52 -0.03", "S 4.26 0.49 1.42", "S 2.60 -0.48 -1.45", "Ti 0.85 4.44 -0.01", "S 2.56 3.44 1.42", "S 0.86 2.44 -1.38", "Ti 4.34 -1.43 -0.03", "S -4.26 -2.46 1.42", "Ti -4.30 1.49 0.06", "S -2.56 0.49 1.42", "S -4.29 -0.47 -1.41", "Ti -0.85 -4.53 -0.03", "Ti -2.64 -1.42 -0.03", "S -0.85 -2.46 1.38", "S -2.54 -3.44 -1.38"], "top_of_the_path": ["Sn -0.22 0.24 -0.71", "Ti -0.92 1.88 1.19", "S 0.92 0.75 1.99", "S -0.98 -1.10 -2.57", "Ti -2.53 4.52 0.31", "S -0.88 4.01 2.04", "S -2.37 2.42 -0.82", "Ti 1.02 -2.07 -1.13", "S 2.29 -2.41 0.86", "S 0.95 -4.13 -2.02", "Ti 2.59 1.79 0.66", "S 4.28 0.33 1.47", "S 2.53 -0.39 -1.65", "Ti 0.80 4.61 0.39", "S 2.66 3.72 1.82", "S 0.88 2.57 -0.84", "Ti 4.18 -1.45 -0.24", "S -4.01 -2.38 1.01", "Ti -4.18 1.52 0.43", "S -2.65 0.62 1.95", "S -4.27 -0.26 -1.46", "Ti -0.78 -4.59 -0.40", "Ti -2.63 -1.91 -0.92", "S -0.81 -2.31 0.53", "S -2.70 -3.88 -1.92"]}, "run_times": ["relaxation with r²SCAN+rVV10 in our DFT code (3 atoms): 6 s on 8 vCPUs (AMD EPYC).", "starting structures, relaxed by the learned potential PET-MAD-S 1.6 (48 atoms): 31 s on 4 vCPUs (AMD EPYC).", "r²SCAN+rVV10 relaxations in our DFT code, with searches for lower electronic states, 8 runs (48 to 49 atoms): 81 to 650 s each on 16 vCPUs (AMD EPYC, AMD EPYC 9755, Intel Xeon).", "a search for resting places and paths, by the learned potential PET-MAD-S 1.6 (49 atoms): 477 s on 8 vCPUs (Intel Xeon).", "r²SCAN+rVV10 climbing elastic band in our DFT code, with a search for lower electronic states at its top (49 atoms): 5,771 s on 16 vCPUs (Intel Xeon).", "single points in our DFT code, with searches for lower electronic states, by r²SCAN+rVV10, rev-vdW-DF2, RPBE, 4 runs (1 to 49 atoms): 251 to 1,960 s each on 16 vCPUs (AMD EPYC, AMD EPYC 9755, Intel Xeon).", "HSE06+rVV10 single point in our DFT code, started from r²SCAN+rVV10's, with searches for lower electronic states, 3 runs (1 to 49 atoms): 27 to 108 s each on one H100.", "single points in our DFT code, with searches for lower electronic states, by r²SCAN+rVV10 (48 atoms): 92 s on 16 vCPUs (AMD EPYC).", "HSE06+rVV10 single point in our DFT code, started from r²SCAN+rVV10's, with searches for lower electronic states (48 atoms): 27 s on one H200.", "r²SCAN+rVV10 relaxation of the solid metal in our DFT code (2 atoms): 25 s on 8 vCPUs (AMD EPYC 9755)."]}